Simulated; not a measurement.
{"formula": "K2Fe2O(C2O4)2Cl2·4H2O", "space_group": "Fdd2", "property": "magnetic ground state among collinear orders", "method": {"name": "r²SCAN+U+rVV10 (U = 2.5 eV on Fe)", "program": "dft", "known_error": "On oxides and halides with a U in our tests, it told rightly whether a magnet has a net moment or is an antiferromagnet in 158 of 184, missed measured ordered moments by 0.3 μB on average, and gave an order to 10 of 11 that really have none. Its competing phases and elements may have used any of our builds. Put on one zero, their energies agreed within 0.13 meV per atom in nine of ten, but about one magnetic run in fifty ended in another state."}, "notes": ["The moments are spins alone, and a site's is that within a sphere whose radius is about 0.4 of its atom's shortest bond.", "A label such as O2 counts that element's sites, in the structure's order.", "In our tests on oxides, the gap in r²SCAN with a U missed measured ones by 0.5 eV on average, and was about as often too wide as too narrow."], "caution": "Some of these results are doubtful; see the notes after them.", "values": {"magnetic_order": "antiferromagnetic", "kind_of_order_is_decided_in_this_method": true, "net_moment_μB_per_formula_unit": 0.0, "site_moments_μB": {"Fe": [3.75, -3.75], "O2": [0.05, -0.05], "O3": [0.04, -0.04], "O7": [0.05, -0.05], "Cl": [0.07, -0.07]}, "list_of_orders": [{"order": "the ground state's order (spins opposed in all of the Fe–Fe pairs at 3.36 Å and all at 5.50 Å)", "energy_meV_per_magnetic_atom": -137}, {"order": "spins opposed in all of the Fe–Fe pairs at 3.36 Å and half at 5.50 Å", "energy_meV_per_magnetic_atom": -128}, {"order": "spins opposed in all of the Fe–Fe pairs at 3.36 Å and none at 5.50 Å", "energy_meV_per_magnetic_atom": -120}, {"order": "spins opposed in half of the Fe–Fe pairs at 3.36 Å and half at 5.50 Å", "energy_meV_per_magnetic_atom": -69}, {"order": "parallel spins", "energy_meV_per_magnetic_atom": 0}]}, "structure": {"cell": {"a": 15.082, "b": 23.925, "c": 8.35}, "sites": [["K", "16b", 0.0238, 0.0788, 0], ["Fe", "16b", 0.0703, 0.4462, 0.893], ["H", "16b", 0.0233, 0.3027, 0.3624], ["H", "16b", 0.083, 0.2302, 0.1727], ["H", "16b", 0.1182, 0.491, 0.2637], ["H", "16b", 0.0812, 0.3042, 0.5124], ["C", "16b", 0.0458, 0.11, 0.6023], ["C", "16b", 0.059, 0.1383, 0.4389], ["O", "8a", 0, 0, 0.3078], ["O", "16b", 0.0102, 0.4289, 0.108], ["O", "16b", 0.0152, 0.1193, 0.3242], ["O", "16b", 0.0666, 0.3258, 0.4177], ["O", "16b", 0.0918, 0.128, 0.7155], ["O", "16b", 0.1092, 0.4883, 0.3782], ["O", "16b", 0.1131, 0.1783, 0.4334], ["Cl", "16b", 0.0721, 0.2574, 0.7545]], "relaxed_in": "r²SCAN+U+rVV10 (U = 2.5 eV on Fe)", "starting_structure": "a measured one from the Crystallography Open Database"}, "ground_state": {"method": "r²SCAN+U+rVV10", "program": "dft", "energy_above_hull_meV_per_atom": 72}, "notes_on_the_results": {"notes": ["By their coarse meshes of k-points, the list's energies can be several meV off.", "Spins are opposed in all of the Fe–Fe pairs at 3.33 Å. The spins form alternating (010) layers, 2.6 to 3.4 Å apart.", "This is the lowest state found from eight collinear starts. The list's distances and energies, per Fe, are from rougher runs with fewer k-points, on the structure relaxed from parallel spins. With the two compared states relaxed and with the full k-points, this state lies 148 meV per Fe below parallel spins. The list leaves out further states, from −18.3 up."]}}